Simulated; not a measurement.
{"formula": "Zr2Mo3Cr", "space_group": "R-3m", "property": "altermagnetism and spin splitting", "method": {"name": "r²SCAN", "program": "dft", "known_error": "Its classing of a given order agreed with a second analysis for all 137 antiferromagnets in our tests, so it is as sure as the calculated order and structure."}, "notes": ["The remaining notes are on the crystal's structure and ground state.", "r²SCAN puts the magnetic metals Cr, Fe and Co too low in energy beside many of their compounds, so one that has been made can seem unstable, most of all where that element is among its competing phases.", "r²SCAN can give a metal moments that are too large, or that the real one lacks, and can choose the wrong order."], "structure": {"cell": {"a": 5.25, "c": 13.356}, "sites": [["Zr", "6c", 0, 0, 0.3753], ["Mo", "9d", 0.5, 0, 0.5], ["Cr", "3a", 0, 0, 0]], "relaxed_in": "r²SCAN", "starting_structure": "a calculated one from the Alexandria database"}, "values": {"is_altermagnet": false, "largest_spin_moment_within_a_sphere_μB": 2.31}, "ground_state": {"method": "r²SCAN", "program": "dft", "energy_above_hull_meV_per_atom": 35, "magnetic_order": "antiferromagnetic"}, "notes_on_the_results": {"notes": ["In the calculated order, spins are parallel out to 5.25 Å, and opposed in all of the Cr–Cr pairs at 5.39 Å and in all at 7.52 Å. The real crystal's pattern can be another.", "It isn't an altermagnet, since a translation takes one spin's atoms to the other's, which makes the two spins' bands the same at every k-point. None of the orders that were searched is one."]}}